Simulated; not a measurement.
{"formula": "Cs2Li2NpTe4", "space_group": "C2/m", "property": "orbital make-up of the electronic states", "method": {"name": "r²SCAN+rVV10, with Löwdin's projections of the states", "program": "our DFT code", "known_error": "In our tests on 61 crystals, our DFT code and VASP agreed within 0.05 eV on a centre and 1 point on a share nine times in ten, but another choice of orbitals often changes a share by 10 to 60% of itself, and typically moves a centre by 0.1 eV, or by 0.3 for an early metal's d and 0.7 for a metal's p."}, "notes": ["Our DFT code projects the states on free atoms' orbitals, made orthogonal by Löwdin's method, and our own script averages over energy, so counts and shares are approximate.", "A shell's centre is the mean energy of the middle 80% of its filled states, over all its element's atoms, and its marks are the means around their 10% and 90% points. Its count includes its share of the bonds, so a formally empty shell has one too.", "Energies are from the valence-band top, and states are counted down to −12 eV, or −17 for Cs 5p, Np 6d, Te 5s and Te 5p. A shell may have gaps between its marks, so its centre is a mean and needn't be a level. Weight in a distant band can pull a mark far out, and the centre too.", "In reality the 5f states of Np are much changed by spin–orbit coupling and by correlation, which are left out, so their figures are only a rough guide.", "The shares of the highest filled and the lowest empty state are means over any states that are degenerate with them. Those within 0.3 eV can differ, since a flatter band nearby can outweigh that state.", "The rest of the states lies in shells that aren't named, such as most elements' outer s, or in no orbital, as between the atoms. Most metals' empty p shells aren't projected on, so their neighbours' counts and shares take in part of that weight.", "The empty d shell of Cs isn't projected on, so the other atoms' shares take in part of that weight.", "The d shell of Np is wide enough to take in part of the neighbours' states, so its weight in the filled states can be too high.", "These states are calculated without spin–orbit coupling, which would split Cs 5p and Te 5p.", "The remaining notes are on the crystal's structure and ground state.", "A partly filled 5f shell has several states in r²SCAN, and a calculation can end in one that is up to 0.1 eV per atom above the lowest, with another gap and another ranking of the magnetic orders.", "The ground state's moments on neptunium are the spins alone, without the orbital moments that spin–orbit coupling brings. The real moments on neptunium, and their order, may be quite different, or they may vanish.", "With moments on an open 5f shell, the gap in r²SCAN+rVV10 was typically one to two thirds of HSE06's in our tests, both without spin–orbit coupling, which may narrow them.", "r²SCAN+rVV10 can choose the wrong magnetic order, or give one to a crystal that really has none."], "structure": {"cell": {"a": 16.715, "b": 4.6, "c": 8.731, "beta": 108.98}, "sites": [["Cs", "4i", 0.137, 0, 0.5639], ["Li", "4i", 0.3188, 0, 0.0142], ["Np", "2a", 0, 0, 0], ["Te", "4i", 0.1913, 0, 0.1639], ["Te", "4i", 0.4841, 0, 0.2264]], "relaxed_in": "r²SCAN+rVV10", "starting_structure": "a calculated one from the Alexandria database"}, "values": {"filled_shells": {"Cs 5p": {"electrons_per_atom": 6.0, "centre_eV": -8.27, "lower_mark_eV": -8.6, "upper_mark_eV": -8.1}, "Np 6d": {"electrons_per_atom": 2.3, "centre_eV": null, "lower_mark_eV": null, "upper_mark_eV": -1.0}, "Np 5f": {"electrons_per_atom": 4.0, "centre_eV": -0.83, "lower_mark_eV": -1.4, "upper_mark_eV": -0.3}, "Te 5s": {"electrons_per_atom": 1.7, "centre_eV": -9.79, "lower_mark_eV": -10.2, "upper_mark_eV": -8.8}, "Te 5p": {"electrons_per_atom": 4.8, "centre_eV": -1.23, "lower_mark_eV": -2.3, "upper_mark_eV": -0.3}}, "shares_within_0.3_eV_of_the_valence_band_top_percent": {"Te 5p": 80, "Np 5f": 16, "Np 6d": 1, "the rest": 3}, "shares_within_0.3_eV_of_the_conduction_band_bottom_percent": {"Np 5f": 78, "Te 5p": 18, "Np 6d": 1, "Te 5s": 1, "the rest": 3}, "shares_of_the_highest_filled_state_percent": {"Te 5p": 95, "the rest": 5}, "shares_of_the_lowest_empty_state_percent": {"Np 5f": 79, "Te 5p": 16, "Te 5s": 1, "the rest": 4}}, "ground_state": {"method": "r²SCAN+rVV10", "program": "our DFT code", "energy_above_hull_meV_per_atom": 0, "magnetic_order": "antiferromagnetic"}, "notes_on_the_results": {"notes": ["Part of Np 6d lies far down, among the s bands, which pull its lower mark down to −9.8 eV, and can pull its centre too, which comes out at −2.63 eV, so neither is given as a value.", "The highest energy at which Cs 5p holds most of the states is −8.02 eV, and the next band begins 5.15 eV above that."]}, "run_times": {"this_property": ["Our DFT code, r²SCAN+rVV10 single point with density of states (18 atoms, 4×4×4 k-mesh, 392-point k-mesh for the density of states, spin-polarised): 17 min on 16 vCPUs (Intel Xeon)."]}}